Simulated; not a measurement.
{"property": "core-level binding energies and their shifts (XPS)", "surface": "amorphous InGaZnO₄ with 6.9 OH per nm²", "species": "What this step leaves on the surface.", "step": "Later ligand exchange, on amorphous InGaZnO₄ with 6.9 OH per nm²: first AlMe₃ monomer binds at O–H and loses Me as CH₄; and in this step the grafted group loses Me as CH₄ to another O–H", "equation": "O–H* + O–AlMe₂* → (O)₂AlMe* + CH₄", "notation": "A star marks what is bound to the surface. The atoms before a grafted atom count the surface's hydrogens that its ligands have taken, and it may be bonded to more. Me is methyl.", "molecules": ["AlMe₃, trimethylaluminium (TMA)", "CH₄, methane"], "structure_from": "r²SCAN+rVV10 in our DFT code relaxed it, after a search with a learned potential. In that functional the step's energy is -0.57 eV, where a negative one is downhill. That doesn't show that the step occurs, and the product may have lower forms.", "series": ["Core levels after a step on several surfaces: first AlMe₃ monomer binds at X–H and loses Me as CH₄; and in this step the grafted group loses Me as CH₄ to another X–H, changing the surface", "Core levels after a step on amorphous InGaZnO₄ with 6.9 OH per nm²: first MMe₃ binds at O–H and loses Me as CH₄; and in this step the grafted group loses Me as CH₄ to another O–H, changing the central atom M", "Core levels after a step on amorphous InGaZnO₄ with 6.9 OH per nm²: first AlL₃ binds at O–H and loses L as HL; and in this step the grafted group loses L as HL to another O–H, changing the ligand L", "Core levels after a step on amorphous InGaZnO₄ with 6.9 OH per nm²: first a precursor of Al binds at O–H and loses Me as CH₄; and in this step the grafted group loses Me as CH₄ to another O–H, changing the rest of the precursor", "Core levels after a step on amorphous InGaZnO₄ with 6.9 OH per nm²: AlMe₃ monomer loses one Me after another, the first as it arrives from the gas, changing the number of ligands already lost"], "slab": "The slab was cut from a glass that the learned potential PET-MAD-S 1.6 quenched from the melt, and that r²SCAN+rVV10 relaxed to zero stress. Its lower part is held, and carries three split water molecules. That potential placed the water, and annealed the slab, and r²SCAN+rVV10 then chose among several forms. Here its cell has 55 O, 12 Zn, 12 In, 12 Ga, 15 H, Al and C in all, on 1.16 nm², which makes 0.86 of the added species per nm². This is one patch of 1.2 nm² of one glass, whose sites differ from each other and from other patches'. The clean face is metastable, as a rearranged form of a slab of 105 atoms lies about 0.4 eV lower in r²SCAN+rVV10.", "definition": "A binding energy is the energy that takes one electron out of that atom's core shell, with the other electrons relaxed and the nuclei held, as in the main line of an X-ray photoelectron spectrum (XPS). It counts from the clean face's vacuum level, with the substrate's own lines held where they are on the clean face, as spectra are aligned in practice. A measured spectrum counts from the sample's Fermi level, and so lies several eV lower, so it's the distances between the lines here, the substrate's included, that compare with one. A shift is this line less the other, so that a positive one is a higher binding energy. Its initial-state part is the change in the depth of the shell's Kohn–Sham level without a hole, and its final-state part is the rest, which is negative where the hole is better screened. Satellites, multiplets and vibrations are left out.", "method": "Plane-wave PAW DFT in VASP 6.6.1, in r²SCAN, HSE06 and PBEsol, all on that one structure, with a cutoff of 450 eV, real-space projectors, Gaussian smearing of 0.05 eV, the Γ point, and the Coulomb kernel cut off across the vacuum. The PAW files are O, Zn, In_d, Ga_d, H, Al_GW and C. Each energy is the difference of two self-consistent total energies, with and without the hole (ΔSCF). The hole is spherical and has no spin, and the rest of the core is frozen. The runs have no spin. The electron leaves the slab. Our own classical correction turns the thin slab, with a hole in every cell, into a thick solid with one hole. It treats the hole as a charge in a layered dielectric (after Komsa and Pasquarello, Phys. Rev. Lett. 110, 095505, 2013), whose permittivity is the slab's own answer to a field in r²SCAN. With a hole the bands' fillings are held, with few or no empty bands, so VASP's warnings of too few bands and of their order are expected. The energy is minimised until a step gains under 3 meV, or for at most 16 steps (twice, if those still gain over 30), in PBEsol from the ground state's orbitals, and then in each other functional from the last one's. That aims at the state which grows out of the ground state, though where the hole pulls an empty level down, electrons can drift into it. Charges are Bader's, from critic2, and count the hole's own. They're only a rough guide to a shift, since a hole makes its atom's basin swell, and the border between two atoms of one element moves easily. So a species' gain of Bader electrons overstates what the hole draws from the slab, most of all where its atom is bonded to the surface. A bond here is a distance within about 0.4 Å of the sum of two covalent radii. For H that is 0.3 Å, so a line's fragment may be named without an H that bridges to the surface.", "scale": "The calculation gives only differences, so each functional is made to match one measured line of each element, which no shift depends on: Al 2p3/2 at 72.7 eV from the Fermi level in aluminium (as given by Preobrajenski et al., 2021), with HSE06 made to match r²SCAN on AlCl3 gas instead; C 1s at 290.84 eV in CH4 gas (as given by Wang and Chong, 2025); O 1s at 539.9 eV in H2O gas (as given by Ozaki et al., 2016); Ga 2p3/2 at 1116.4 eV from the Fermi level in gallium (as given by the X-Ray Data Booklet), with HSE06 made to match r²SCAN on GaMe3 gas instead; In 3d5/2 at 443.9 eV from the Fermi level in indium (as given by the X-Ray Data Booklet), with HSE06 made to match r²SCAN on InMe3 gas instead; Zn 2p3/2 at 1021.8 eV from the Fermi level in zinc (as given by the X-Ray Data Booklet), with HSE06 made to match r²SCAN on ZnMe2 gas instead. ", "known_errors": "Our lab check was on OH, water and small molecules on oxides, half of them on TiO₂. r²SCAN missed 14 measured shifts between two lines of one element in one sample by 0.30 eV on average, or 11% of their mean size (HSE06 by 0.31 eV and PBEsol by 0.29 eV), and by 1.1 at most, and had the right sign in 14 of the 14 of 0.2 eV or more. It missed 4 distances between lines of unlike elements by 0.34 eV on average, or 0.16% (HSE06 by 0.26 eV and PBEsol by 0.53 eV), and by 0.5 at most. That met our own marks. It had no case like this one, with such a species on this sort of substrate, so these values' errors may be larger. The scale of Al, Ga, In and Zn is set in a metallic crystal, and carries over to other materials less well. On such scales r²SCAN's binding energies of gases were off from measurements by -0.1 to +0.1 eV for Sn, -1.2 to -0.3 eV for Ti, -1.1 to -0.3 eV for Cr, +0.3 to +0.4 eV for Fe and +0.2 to +0.9 eV for Co (at most 0.3%), and no other element was tested. A distance between such a line and another element's has that error too, and shifts between like compounds should be surer. On the molecules by which we chose the PAW files, r²SCAN's shifts differed on average from those of all-electron PySCF, whose whole core relaxes, by 0.15 eV for Al (6%; 6 molecules; 0.09 eV in the final-state part alone), 0.05 eV for C (1%; 10 molecules; 0.03 eV in the final-state part alone), 0.03 eV for O (2%; 8 molecules; 0.05 eV in the final-state part alone), 0.04 eV for Ga (2%; 4 molecules; 0.29 eV in the final-state part alone), 0.04 eV for In (2%; 3 molecules; 0.08 eV in the final-state part alone) and 0.14 eV for Zn (6%; 3 molecules; 0.29 eV in the final-state part alone). In tests on a few insulators and semiconductors, a line moved by 0.03 eV on average and 0.16 at most with the holes twice as far apart, at the same coverage (21 holes, in PBEsol); by 0.03 eV on average and 0.10 at most with a thicker slab (9 holes, in PBEsol); by 0.01 eV on average and 0.08 at most with a finer k-mesh (15 holes, in PBEsol); by 0.03 eV on average and 0.13 at most with a cutoff of 600 eV and exact projectors (9 holes, in r²SCAN). Between our thin slabs of one compound, the distance of the substrate's own lines from each other varies by up to about 0.4 eV (0.7 in SrTiO₃). No shift of a surface species from a free molecule was checked against measurements, and such a one also has the error of the face's vacuum level. The lines are for this coverage, and include the field of the species in the other cells. In three PBEsol tests outside metals, a quarter of the coverage moved a line by 0.14 to 0.37 eV, or 14 to 27% of the species' change to the vacuum level. A line also depends on its structure: bonds 0.02 Å shorter moved one molecule's Hf 4f by 0.22 eV.", "substrate": {"about": "Its own lines are of a hole on one atom near the clean slab's middle, which is only 5 Å under its outermost atoms, moved by their initial-state shifts to the mean of that element's atoms there.", "binding_energy_eV": {"In 3d5/2": {"r²SCAN": 448.97, "HSE06": 449.05, "PBEsol": 448.82}, "Ga 2p3/2": {"r²SCAN": 1121.72, "HSE06": 1121.84, "PBEsol": 1121.49}, "Zn 2p3/2": {"r²SCAN": 1025.85, "HSE06": 1025.97, "PBEsol": 1025.75}, "O 1s": {"r²SCAN": 534.55, "HSE06": 534.54, "PBEsol": 534.64}}, "standard_deviation_of_those_atoms'_levels_in_r²SCAN_eV": {"In": 0.35, "Ga": 0.36, "Zn": 0.21, "O": 0.43}, "electronic_permittivity_in_the_slab's_middle_in_r²SCAN": 4.0, "change_of_the_vacuum_level_from_the_clean_face's_in_r²SCAN_eV": 0.57}, "lines": [{"line": "Al 2p3/2", "atom": "Al1", "which_is": "Al in CH3Al, bonded to C, and to 3 O of the surface", "atoms_like_it_with_itself": 1, "bond_lengths_ang": {"C": [1.94], "surface O": [1.8, 1.83, 1.83]}, "height_over_the_clean_face's_outermost_heavy_atom_ang": -0.7, "binding_energy_eV": {"r²SCAN": 78.18, "HSE06": 78.15, "PBEsol": 78.04}, "shifts": [{"from": "free AlMe3's Al bonded to 3 C", "eV": {"r²SCAN": -1.16, "HSE06": -1.15, "PBEsol": -1.28}, "initial-state_part_in_r²SCAN_eV": 0.02, "final-state_part_in_r²SCAN_eV": -1.18}], "in_r²SCAN": {"bader_charge_without_and_with_the_hole_e": [2.4, 2.71], "species'_gain_of_bader_electrons_with_the_hole": 0.39, "correction_for_the_hole's_images_already_included_eV": 2.74}}, {"line": "C 1s", "atom": "C2", "which_is": "C in CH3Al, bonded to 3 H and Al", "atoms_like_it_with_itself": 1, "bond_lengths_ang": {"H": [1.09, 1.09, 1.09], "Al": [1.94]}, "height_over_the_clean_face's_outermost_heavy_atom_ang": 0.8, "binding_energy_eV": {"r²SCAN": 287.87, "HSE06": 287.92, "PBEsol": 287.97}, "shifts": [{"from": "free AlMe3's C bonded to 3 H and Al", "eV": {"r²SCAN": -1.59, "HSE06": -1.56, "PBEsol": -1.58}, "initial-state_part_in_r²SCAN_eV": -0.57, "final-state_part_in_r²SCAN_eV": -1.02}], "in_r²SCAN": {"bader_charge_without_and_with_the_hole_e": [-0.79, -1.36], "species'_gain_of_bader_electrons_with_the_hole": 0.14, "correction_for_the_hole's_images_already_included_eV": 2.97}}, {"line": "O 1s", "atom": "O3", "which_is": "surface O bonded to H and In, and to Al of the species", "atoms_like_it_with_itself": 1, "bond_lengths_ang": {"H": [0.99], "In": [2.31], "species Al": [1.83]}, "hydrogen_bonds": ["donated to O, 1.71 Å from the H"], "height_over_the_clean_face's_outermost_heavy_atom_ang": -2.0, "binding_energy_eV": {"r²SCAN": 536.19, "HSE06": 536.18, "PBEsol": 536.15}, "shifts": [{"from": "the substrate's own line", "eV": {"r²SCAN": 1.64, "HSE06": 1.64, "PBEsol": 1.51}, "initial-state_part_in_r²SCAN_eV": 0.56, "final-state_part_in_r²SCAN_eV": 1.08}], "in_r²SCAN": {"bader_charge_without_and_with_the_hole_e": [-1.48, -0.95], "correction_for_the_hole's_images_already_included_eV": 2.59}}, {"line": "O 1s", "atom": "O4", "which_is": "surface O bonded to Ga and In, and to Al of the species", "atoms_like_it_with_itself": 2, "bond_lengths_ang": {"Ga": [1.89], "In": [2.06], "species Al": [1.83]}, "height_over_the_clean_face's_outermost_heavy_atom_ang": -0.4, "binding_energy_eV": {"r²SCAN": 535.38, "HSE06": 535.41, "PBEsol": 535.47}, "shifts": [{"from": "the substrate's own line", "eV": {"r²SCAN": 0.83, "HSE06": 0.87, "PBEsol": 0.83}, "initial-state_part_in_r²SCAN_eV": 0.22, "final-state_part_in_r²SCAN_eV": 0.61}], "in_r²SCAN": {"bader_charge_without_and_with_the_hole_e": [-1.36, -0.82], "correction_for_the_hole's_images_already_included_eV": 2.68}}], "agreement_of_the_functionals": {"shifts_whose_sign_they_agree_on": 4, "shifts_whose_sign_they_disagree_on": 0, "their_mean_span": "0.08 eV, or 6% of the shifts' mean size"}, "clean_face's_top_atoms'_binding_energies_in_r²SCAN_eV": ["O bonded to H, Ga and In, 2.7 Å deep: 535.99", "O bonded to H, Ga and In, 0.3 Å deep: 537.20", "O bonded to H and Ga, 0.0 Å deep: 536.09", "O bonded to H and Ga, 0.4 Å deep: 536.46", "O bonded to H and 2 Zn, 1.8 Å deep: 536.45", "O bonded to H, In and Zn, 0.5 Å deep: 535.83"], "structure": {"about": "In Å, with z along the outward normal. The atoms with lines are numbered, and the rest of the species and the slab's nearest atoms follow.", "cell_ang": [[10.829, 0.0, 0.0], [0.318, 10.751, 0.0], [0.0, 0.0, 24.0]], "atoms": ["Al1 0.00 0.00 0.00", "C2 0.87 1.00 1.41", "O3 -0.49 1.09 -1.38", "O4 -1.64 -0.77 0.24", "H 0.17 1.68 1.90", "H 1.31 0.36 2.18", "H 1.69 1.61 1.01", "H -0.29 2.06 -1.24", "O 0.73 -1.51 -0.65", "Ga -2.65 0.14 -1.07", "In -1.19 -2.57 -0.65", "In -0.43 0.41 -3.58", "H 4.02 2.17 0.98", "O -1.97 -0.75 -2.55", "O 0.17 3.70 -1.14", "H 0.66 3.85 -0.32", "O 4.52 1.34 0.94", "O -3.18 1.68 -0.18", "O 0.43 2.35 -3.96", "O 3.27 4.09 0.22", "O 1.49 -0.40 -3.27", "Ga 1.88 -1.71 -2.06", "O -4.58 -0.17 -1.11", "Zn 1.31 3.64 -2.75", "O -3.90 -2.87 -1.44"]}, "run_times": ["the ground state of a slab in VASP, in PBEsol and then r²SCAN and then HSE06, with its answer to a field (108 atoms): 1,361 s on 16 vCPUs (AMD EPYC).", "a core hole of a slab in VASP, in PBEsol and then r²SCAN and then HSE06, 4 runs (108 atoms): 1,007 to 1,279 s each on 16 vCPUs (AMD EPYC, Intel Xeon)."]}